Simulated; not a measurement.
{"material": "amorphous SiO₂/largely crystalline HfO₂ with an oxide layer of 75% Te and 25% Ga", "family": "dipole layers between amorphous silica and largely crystalline hafnia", "design": {"dopant": "Ga", "codopant": "Te", "share": 75}, "added_cations_1e14_per_cm2": {"Ga": 1.81, "Te": 5.44}, "method": "Learned potentials made this structure. NEP89 quenched the two films, and PET-MAD relaxed them, and then, with every mass set to 25 u, melted the middle of the stack at 5000 K, held it at 3200 K for 4.5 ps, cooled it to 1400 K in 9 ps and then to 100 K, and relaxed it. r²SCAN at 500 eV (PAW, Γ point, dipole correction) then relaxed it for up to 12 steps, towards 0.12 eV/Å. Atoms tagged 0 stayed where the potentials put them, and those tagged 2 moved as one body. The undoped stacks' and crystalline oxides' values were calculated beforehand in the DFT code, with the same PAW files. A threshold shift is the vacuum step of a blank, which is the same stack with a layer of HfO₂, less this stack's.", "check_against_measurements": "This method missed its check: for six elements, differences between mean shifts were 0.32 V off, where 0.25 was allowed and predicting no change gives 0.44. That supports a large change's direction, and not its size. The other quantities are unchecked. No measured shift was compared for Ga. No measured shift was compared for Te.", "limits": "There is no silicon channel, gate metal or fixed charge, and the layer was put at the interface by hand. The potentials have no explicit long-range electrostatics. PET-MAD's energies favour large dipoles more than r²SCAN's do, so it probably exaggerates differences between layers. The slab's free faces can set its gap. The melt's height is fixed by an assumed volume for each oxide, which the added thickness mostly repeats.", "note": "This is one small glass. Its step scatters from glass to glass by 0.6 to 1.2 V, depending on the layer, so only the mean of many is a prediction. A state's shares are as the DFT code divides it among the atoms, and another division would give other shares.", "zero_of_the_shifts": "The blank only adds HfO₂ to HfO₂, which should shift nothing, yet its vacuum step lies 0.26 ± 0.05 V from that of the stack with no layer, for an unknown cause. So the zero of these shifts is unsure by about that much, and those from the blank were mostly more negative than the measured ones.", "threshold_shift_of_all_cells_V": {"mean": -0.64, "standard_error": 0.068, "cells": 127, "mean_from_the_stack_with_no_layer": -0.374}, "r2SCAN": {"vacuum_step_hafnia_less_silica_eV": -1.595, "slab_gap_eV": 3.498, "highest_filled_state_shares": {"Si": 0.02, "O": 0.75, "Hf": 0.0, "Ga": 0.01, "Te": 0.22}, "lowest_empty_state_shares": {"Si": 0.01, "O": 0.44, "Hf": 0.1, "Ga": 0.0, "Te": 0.45}, "threshold_shift_V": 0.355, "largest_force_left_eV_per_angstrom": 0.053, "dopants": {"Ga": {"effective_coordination_number": 3.86, "oxygen_bond_angstrom": 1.835, "share_of_its_oxygens_on_Si": 0.62, "share_of_its_oxygens_on_Hf": 0.12}, "Te": {"effective_coordination_number": 3.33, "oxygen_bond_angstrom": 1.924, "share_of_its_oxygens_on_Si": 0.47, "share_of_its_oxygens_on_Hf": 0.37}}, "Si_O_Si_bridges": 40, "oxygens_on_one_Si": 16, "O_O_bonds": 0}, "structure_from_the_learned_potentials": {"cell_angstrom": [10.5, 10.5, 30.0], "elements": "Si Si O O O O Si Si O Si Si Si O O Si O O O O O Si Si Si O Si Si O O Si Si O Si O O O O O Si Si O O O O O O O O O O O Si O Si O O O Si O O O Si O O O O O O O O Si Si O O O O O Hf Hf Hf O O O Hf O O O O O Hf O Hf O Hf O O O O Hf O O Hf O Hf Hf Hf O O Hf Hf O Hf O O O O O Hf O O O O O Hf Hf Hf O Hf O Hf O O O O O O Hf O O O O O Hf O Hf O Ga O Te Te O O O O O Te O O Te O O O Te Te Ga O O O", "tags": "11101110100010000010101010011111000100001110011001001010010111100110010111211111121212222121212112221222111211222212111221212112221111222222112111111111111111111111111", "positions_angstrom": [[7.37, 0.588, 14.364], [8.42, 0.744, 9.358], [2.019, 5.759, 9.744], [2.651, 1.291, 7.379], [6.288, 7.752, 18.971], [9.778, 6.42, 10.343], [0.214, 10.187, 11.07], [8.625, 1.405, 6.269], [7.674, 5.59, 11.66], [2.862, 2.906, 7.309], [1.826, 6.92, 8.662], [10.411, 3.842, 6.219], [3.331, 4.756, 13.928], [6.499, 3.457, 7.542], [7.624, 4.631, 7.586], [4.256, 3.054, 6.388], [7.015, 5.874, 6.763], [8.949, 10.359, 5.847], [3.806, 9.18, 13.839], [7.37, 8.236, 5.721], [8.985, 1.927, 12.024], [3.783, 0.12, 7.416], [2.637, 4.322, 10.161], [3.461, 9.398, 6.385], [4.397, 8.466, 12.457], [7.291, 8.768, 8.927], [8.755, 1.414, 7.912], [3.472, 1.676, 13.771], [9.866, 3.869, 17.366], [7.053, 5.529, 13.13], [8.604, 2.813, 17.31], [4.186, 5.248, 12.675], [2.096, 7.242, 5.516], [6.136, 8.044, 8.037], [7.091, 1.838, 5.783], [1.005, 3.127, 13.718], [9.135, 4.276, 7.132], [0.604, 6.722, 6.003], [6.324, 7.329, 6.573], [3.176, 3.6, 8.768], [7.978, 1.631, 13.285], [7.907, 0.796, 15.896], [7.915, 9.566, 14.142], [7.843, 4.937, 9.15], [9.776, 2.42, 5.637], [7.485, 7.604, 10.067], [1.648, 8.36, 9.361], [1.421, 3.504, 6.802], [3.222, 7.095, 7.839], [9.593, 3.415, 12.079], [3.409, 7.758, 6.361], [8.639, 8.682, 7.968], [8.228, 6.104, 10.217], [4.869, 7.239, 5.852], [3.486, 8.894, 11.214], [10.0, 7.893, 5.738], [8.78, 8.806, 6.319], [1.661, 0.147, 10.47], [7.026, 10.352, 9.175], [5.69, 4.719, 13.044], [0.633, 3.931, 12.359], [5.888, 9.003, 12.196], [1.512, 3.503, 11.009], [5.224, 0.85, 7.192], [3.758, 9.966, 8.877], [0.641, 2.895, 17.507], [3.851, 4.621, 11.207], [0.204, 5.249, 5.383], [0.657, 6.54, 7.62], [2.67, 9.479, 9.973], [5.748, 2.313, 6.67], [8.199, 1.778, 10.59], [3.346, 0.724, 18.866], [5.655, 2.594, 17.475], [7.947, 2.484, 24.612], [6.666, 4.276, 19.166], [7.462, 9.384, 19.355], [5.038, 4.267, 20.469], [4.904, 7.744, 20.501], [3.753, 5.92, 20.823], [9.986, 9.404, 16.464], [2.697, 5.988, 24.606], [10.128, 7.758, 20.48], [10.388, 2.487, 24.555], [9.472, 4.824, 18.625], [7.949, 5.982, 24.607], [2.69, 9.488, 24.61], [10.342, 7.739, 22.598], [9.093, 7.736, 24.185], [0.992, 9.49, 20.898], [6.506, 9.484, 23.085], [0.973, 2.364, 20.868], [9.094, 0.733, 24.187], [0.988, 6.065, 20.995], [7.619, 4.23, 22.795], [6.265, 9.398, 20.978], [3.753, 9.524, 20.689], [3.84, 0.735, 24.185], [5.092, 0.734, 22.6], [7.622, 0.731, 22.799], [2.033, 2.32, 19.035], [5.093, 7.733, 22.598], [3.84, 7.736, 24.182], [3.843, 4.236, 24.186], [10.081, 0.749, 20.476], [3.551, 7.716, 18.974], [9.987, 4.851, 16.066], [1.257, 5.988, 23.079], [7.273, 2.356, 18.912], [6.273, 6.052, 20.902], [6.507, 5.982, 23.084], [7.62, 7.735, 22.797], [5.092, 4.234, 22.602], [10.344, 0.735, 22.599], [1.651, 0.0, 14.864], [10.389, 5.988, 24.552], [2.367, 6.104, 19.426], [6.246, 0.579, 19.054], [2.295, 9.189, 17.114], [2.37, 7.739, 22.791], [2.372, 0.738, 22.793], [6.206, 2.445, 20.872], [6.506, 2.481, 23.085], [7.632, 6.111, 19.161], [1.254, 9.488, 23.08], [5.785, 0.667, 14.398], [4.742, 0.822, 20.43], [10.384, 9.488, 24.554], [1.257, 2.487, 23.082], [2.695, 2.488, 24.61], [1.477, 4.303, 19.342], [1.035, 7.649, 19.036], [8.986, 5.97, 20.72], [8.787, 7.833, 18.913], [5.131, 9.484, 24.552], [9.094, 4.232, 24.182], [5.137, 2.484, 24.558], [5.139, 5.988, 24.558], [7.942, 9.484, 24.617], [2.371, 4.237, 22.795], [3.705, 2.68, 20.343], [10.25, 4.3, 20.484], [10.343, 4.233, 22.596], [2.305, 9.416, 19.188], [0.826, 0.611, 18.894], [2.627, 3.185, 14.45], [6.798, 7.078, 13.664], [3.915, 0.284, 14.902], [8.652, 6.184, 15.6], [10.152, 0.801, 12.121], [9.287, 7.276, 13.35], [4.007, 4.731, 18.491], [9.608, 10.244, 9.854], [7.916, 4.89, 14.384], [4.76, 4.088, 16.818], [4.187, 6.873, 12.623], [0.829, 5.515, 12.582], [7.794, 8.424, 12.635], [8.932, 9.581, 20.731], [7.475, 5.84, 17.036], [8.702, 0.454, 18.451], [1.177, 8.892, 15.662], [9.6, 0.869, 16.784], [10.496, 6.979, 11.939], [0.369, 8.772, 11.8], [3.192, 3.124, 16.305], [8.987, 2.521, 20.181]]}, "structure_after_r2SCAN": {"cell_angstrom": [10.5, 10.5, 30.0], "elements": "Si Si O O O O Si Si O Si Si Si O O Si O O O O O Si Si Si O Si Si O O Si Si O Si O O O O O Si Si O O O O O O O O O O O Si O Si O O O Si O O O Si O O O O O O O O Si Si O O O O O Hf Hf Hf O O O Hf O O O O O Hf O Hf O Hf O O O O Hf O O Hf O Hf Hf Hf O O Hf Hf O Hf O O O O O Hf O O O O O Hf Hf Hf O Hf O Hf O O O O O O Hf O O O O O Hf O Hf O Ga O Te Te O O O O O Te O O Te O O O Te Te Ga O O O", "tags": "11101110100010000010101010011111000100001110011001001010010111100110010111211111121212222121212112221222111211222212111221212112221111222222112111111111111111111111111", "positions_angstrom": [[7.401, 0.741, 14.26], [8.403, 0.763, 9.349], [2.025, 5.767, 9.743], [2.651, 1.291, 7.379], [6.62, 8.193, 18.578], [9.782, 6.467, 10.263], [0.224, 10.284, 11.029], [8.625, 1.405, 6.269], [7.658, 5.566, 11.598], [2.862, 2.906, 7.309], [1.826, 6.92, 8.662], [10.411, 3.842, 6.219], [3.297, 4.983, 13.931], [6.499, 3.457, 7.542], [7.624, 4.631, 7.586], [4.256, 3.054, 6.388], [7.015, 5.874, 6.763], [8.949, 10.359, 5.847], [3.888, 9.371, 13.825], [7.37, 8.236, 5.721], [9.03, 2.054, 11.936], [3.783, 0.12, 7.416], [2.687, 4.355, 10.166], [3.461, 9.398, 6.385], [4.384, 8.628, 12.425], [7.291, 8.768, 8.927], [8.755, 1.414, 7.912], [3.627, 2.025, 13.787], [10.092, 4.258, 16.954], [7.062, 5.7, 13.06], [8.811, 3.226, 16.849], [4.188, 5.409, 12.667], [2.096, 7.242, 5.516], [6.136, 8.044, 8.037], [7.091, 1.838, 5.783], [0.987, 3.298, 13.745], [9.135, 4.276, 7.132], [0.604, 6.722, 6.003], [6.324, 7.329, 6.573], [3.176, 3.6, 8.768], [8.041, 1.775, 13.202], [7.963, 0.999, 15.772], [7.885, 9.695, 14.06], [7.843, 4.937, 9.15], [9.776, 2.42, 5.637], [7.475, 7.618, 10.085], [1.642, 8.362, 9.362], [1.421, 3.504, 6.802], [3.222, 7.095, 7.839], [9.639, 3.537, 11.989], [3.409, 7.758, 6.361], [8.639, 8.682, 7.968], [8.236, 6.112, 10.191], [4.869, 7.239, 5.852], [3.383, 9.04, 11.256], [10.0, 7.893, 5.738], [8.78, 8.806, 6.319], [1.625, 0.236, 10.337], [7.026, 10.352, 9.175], [5.681, 4.907, 13.117], [0.66, 4.053, 12.34], [5.853, 9.172, 12.049], [1.592, 3.553, 11.06], [5.224, 0.85, 7.192], [3.758, 9.966, 8.877], [0.82, 3.229, 17.088], [3.892, 4.729, 11.212], [0.204, 5.249, 5.383], [0.657, 6.54, 7.62], [2.63, 9.528, 9.943], [5.748, 2.313, 6.67], [8.213, 1.858, 10.531], [3.709, 1.097, 18.413], [5.915, 3.026, 17.19], [8.285, 2.908, 24.196], [7.012, 4.677, 18.843], [7.815, 9.808, 18.953], [5.358, 4.69, 20.07], [5.236, 8.18, 20.086], [4.087, 6.347, 20.42], [10.156, 9.802, 16.154], [3.035, 6.413, 24.19], [10.456, 8.163, 20.075], [10.726, 2.911, 24.139], [9.744, 5.185, 18.242], [8.287, 6.407, 24.192], [3.028, 9.912, 24.194], [10.68, 8.164, 22.183], [9.431, 8.16, 23.769], [1.339, 9.911, 20.487], [6.844, 9.908, 22.669], [1.32, 2.814, 20.423], [9.432, 1.157, 23.771], [1.346, 6.446, 20.578], [7.958, 4.655, 22.38], [6.609, 9.824, 20.57], [4.086, 9.956, 20.291], [4.178, 1.159, 23.769], [5.43, 1.158, 22.185], [7.96, 1.156, 22.383], [2.403, 2.733, 18.464], [5.431, 8.157, 22.182], [4.178, 8.161, 23.766], [4.181, 4.66, 23.771], [10.458, 1.184, 20.045], [3.878, 8.152, 18.575], [10.248, 5.3, 15.707], [1.595, 6.413, 22.663], [7.607, 2.78, 18.552], [6.604, 6.492, 20.505], [6.845, 6.407, 22.668], [7.959, 8.159, 22.381], [5.43, 4.658, 22.186], [10.682, 1.159, 22.184], [1.783, 0.339, 14.591], [10.727, 6.412, 24.136], [2.71, 6.518, 19.01], [6.598, 0.998, 18.662], [2.482, 9.484, 16.723], [2.708, 8.163, 22.375], [2.71, 1.162, 22.378], [6.509, 2.852, 20.486], [6.844, 2.905, 22.669], [7.945, 6.524, 18.818], [1.592, 9.913, 22.664], [5.823, 0.838, 14.226], [5.071, 1.247, 20.001], [10.723, 9.913, 24.139], [1.595, 2.911, 22.666], [3.033, 2.912, 24.195], [1.822, 4.723, 18.818], [1.355, 8.044, 18.644], [9.344, 6.375, 20.334], [9.116, 8.226, 18.526], [5.469, 9.908, 24.137], [9.432, 4.656, 23.767], [5.475, 2.908, 24.143], [5.477, 6.412, 24.142], [8.28, 9.908, 24.202], [2.709, 4.661, 22.38], [4.044, 3.116, 19.822], [10.628, 4.693, 20.053], [10.681, 4.657, 22.181], [2.629, 9.835, 18.798], [1.208, 1.022, 18.469], [2.611, 3.404, 14.476], [6.784, 7.281, 13.457], [4.001, 0.533, 14.826], [8.836, 6.56, 15.317], [10.2, 0.932, 12.057], [9.218, 7.433, 13.125], [4.421, 5.28, 18.088], [9.569, 10.259, 9.869], [8.016, 5.176, 14.283], [4.988, 4.436, 16.469], [4.192, 7.03, 12.578], [0.822, 5.647, 12.516], [7.745, 8.656, 12.477], [9.288, 10.009, 20.313], [7.669, 6.214, 16.745], [9.097, 0.923, 18.102], [1.294, 9.212, 15.338], [9.771, 1.272, 16.338], [10.518, 7.099, 11.812], [0.429, 8.89, 11.79], [3.325, 3.435, 16.346], [9.316, 2.938, 19.799]]}, "run_times": ["melt and quench of 2 cells with the learned potential PET-MAD, 64 runs (167 atoms): 2,304 to 5,700 s each on 4 vCPUs (AMD EPYC, Intel Xeon).", "r²SCAN relaxation, 128 runs (167 atoms): 124 to 1,288 s each on 16 vCPUs (AMD EPYC, Intel Xeon).", "HSE06 single point, 3 runs (167 atoms): 437 to 602 s each on 16 vCPUs (AMD EPYC)."]}